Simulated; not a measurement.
{"material": "amorphous TiO₂ on InAs", "family": "amorphous insulators on silicon, germanium and other cubic channels", "design": {"channel": "InAs", "host": "Ti", "guest": null, "share": 0.1, "nitrogen": 0}, "what": "one periodic stack of amorphous TiO₂ and InAs(001), with two interfaces", "formula": "In48Ti52As40O116", "method": "A stack is periodic, with two abrupt interfaces on InAs(001), and has no native oxide, interlayer, hydrogen or fixed charge. Both of the channel's faces end in In. The insulator has just enough extra anions to take the electrons of the faces' cut bonds. The insulator was melted and quenched between the faces by the learned potential PET-MAD, with every mass set to 25 u, under restraints that keep the channel whole, its back bonds free of anions, the anions apart and the film unpolarised. Then r²SCAN relaxed it for up to about eight steps at one k-point, with the channel's inner planes held, and lined up the two sides by the potentials at their atoms. The insulator's edges are medians over 6 cells of the glass alone, which PET-MAD quenched and r²SCAN relaxed. They are from PBE0 with 1/ε∞ of exact exchange, in one snapshot of PET-MAD's zero-point and 300 K vibrations. The channel's edges are HSE06's at r²SCAN's lattice, with the valence edge raised as spin–orbit coupling raises r²SCAN's. The code is our DFT code, but for the channel's lattice and spin–orbit shift and the glass's ε∞, which are VASP's.", "check_against_measurements": {"summary": "This method failed its check, against internal photoemission from one group on 12 channels and photoemission from seven groups on silicon. Between channels, a change in the insulator's conduction edge over the channel's valence edge was 0.68 eV off (root mean square), where 0.5 was allowed and predicting no change gives 0.70. A change of insulator was 0.69 eV off for electrons, against 0.64, and 0.87 for holes, against 0.92. Without silica, both were about twice as far off as predicting no change. Against internal photoemission, the conduction edges of insulators other than silica lay 0.5 eV too low on silicon, on average, and 0.5 eV too high on germanium. Barriers for holes were 0.7 eV too high on average, and Al₂O₃'s and HfO₂'s on silicon 0.9 to 2.3 eV too high. Nine of the alloy channels weren't compared, SiGe among them. The channel's gap, which the barrier for electrons subtracts, is unchecked, as are the density, the permittivity and the bonds.", "properties": {}}, "caveats": ["The potential feels no long-range field, and it sets where the ions near the interface end up, and so the interface's dipole. Melting eight pairs again in r²SCAN moved their mean barriers by up to 0.7 eV, and the standard errors leave that out.", "A stack has a gap if r²SCAN gives it over 0.3 eV at its one k-point. The others are averaged in, and the mean is unsound if they are the majority.", "By our own rule, a cell is partly crystallised if its cations' strongest Bragg peak is over half a perfect crystal's. Glassy ones have 0.15 to 0.4 of it, and some lie between.", "The hybrid's gaps of these glasses can miss those of real films by about 2 eV either way. Silica's is 9.9 eV against a measured 8.9 (Afanas'ev and Stesmans, 2000)."], "this_stack": {"electron_barrier_ev": 2.078, "hole_barrier_ev": 2.347, "r2scan_gap_at_one_k_point_ev": 1.248}, "mean_of_all_stacks": {"electron_barrier_ev": 1.914, "hole_barrier_ev": 2.511, "percent_with_a_gap": 100.0}, "partly_crystallised": false, "strongest_bragg_peak_of_the_cations": 0.193, "mean_atom_of_the_channel_faces": {"bonds_to_insulator_anions": 2.5, "bonds_to_insulator_cations": 0.188, "bonds_along_the_face": 0.0, "share_with_under_four_bonds": 0.0}, "largest_force_left_ev_angstrom": 0.098, "quench_ps": 14.1, "structure_from_learned_potential": {"lattice_angstrom": [[12.219, 0.0, 0.0], [0.0, 12.219, 0.0], [0.0, 0.0, 32.239]], "sites_fractional": [["In", 0.0087, 0.9989, 0.4533], ["In", 0.2131, 0.2318, 0.479], ["In", 0.9963, 0.5161, 0.479], ["In", 0.2496, 0.7586, 0.488], ["In", 0.5155, 0.0014, 0.4769], ["In", 0.7361, 0.2394, 0.4807], ["In", 0.5162, 0.5206, 0.4659], ["In", 0.7854, 0.7695, 0.4564], ["As", 0.118, 0.3802, 0.4312], ["As", 0.3733, 0.1301, 0.4342], ["As", 0.1521, 0.8706, 0.421], ["As", 0.3671, 0.6394, 0.4301], ["As", 0.6302, 0.3701, 0.4273], ["As", 0.8646, 0.1337, 0.4235], ["As", 0.6264, 0.8806, 0.4241], ["As", 0.8909, 0.6194, 0.4164], ["In", 0.9998, 0.2547, 0.3793], ["In", 0.2621, 0.0105, 0.3781], ["In", 0.0121, 0.7586, 0.3761], ["In", 0.2497, 0.5026, 0.3815], ["In", 0.4978, 0.2503, 0.3809], ["In", 0.7517, 0.0041, 0.3764], ["In", 0.4972, 0.7502, 0.3792], ["In", 0.7497, 0.4969, 0.3778], ["As", 0.125, 0.125, 0.3316], ["As", 0.375, 0.375, 0.3316], ["As", 0.125, 0.625, 0.3316], ["As", 0.375, 0.875, 0.3316], ["As", 0.625, 0.125, 0.3316], ["As", 0.875, 0.375, 0.3316], ["As", 0.625, 0.625, 0.3316], ["As", 0.875, 0.875, 0.3316], ["In", 0.0, 0.0, 0.2843], ["In", 0.25, 0.25, 0.2843], ["In", 0.0, 0.5, 0.2843], ["In", 0.25, 0.75, 0.2843], ["In", 0.5, 0.0, 0.2843], ["In", 0.75, 0.25, 0.2843], ["In", 0.5, 0.5, 0.2843], ["In", 0.75, 0.75, 0.2843], ["As", 0.125, 0.375, 0.2369], ["As", 0.375, 0.125, 0.2369], ["As", 0.125, 0.875, 0.2369], ["As", 0.375, 0.625, 0.2369], ["As", 0.625, 0.375, 0.2369], ["As", 0.875, 0.125, 0.2369], ["As", 0.625, 0.875, 0.2369], ["As", 0.875, 0.625, 0.2369], ["In", 0.0, 0.25, 0.1895], ["In", 0.25, 0.0, 0.1895], ["In", 0.0, 0.75, 0.1895], ["In", 0.25, 0.5, 0.1895], ["In", 0.5, 0.25, 0.1895], ["In", 0.75, 0.0, 0.1895], ["In", 0.5, 0.75, 0.1895], ["In", 0.75, 0.5, 0.1895], ["As", 0.125, 0.125, 0.1421], ["As", 0.375, 0.375, 0.1421], ["As", 0.125, 0.625, 0.1421], ["As", 0.375, 0.875, 0.1421], ["As", 0.625, 0.125, 0.1421], ["As", 0.875, 0.375, 0.1421], ["As", 0.625, 0.625, 0.1421], ["As", 0.875, 0.875, 0.1421], ["In", 0.9954, 0.0021, 0.0925], ["In", 0.2472, 0.2521, 0.0946], ["In", 0.0001, 0.4973, 0.0932], ["In", 0.2454, 0.7549, 0.0946], ["In", 0.5002, 0.997, 0.0956], ["In", 0.7572, 0.2479, 0.0953], ["In", 0.5006, 0.4986, 0.0951], ["In", 0.753, 0.7506, 0.0948], ["As", 0.1234, 0.3713, 0.0449], ["As", 0.3735, 0.1224, 0.0488], ["As", 0.1182, 0.8689, 0.0433], ["As", 0.3773, 0.6308, 0.0505], ["As", 0.6343, 0.3782, 0.0484], ["As", 0.8922, 0.147, 0.0461], ["As", 0.6329, 0.8824, 0.049], ["As", 0.8825, 0.6314, 0.0456], ["In", 0.0228, 0.2595, 0.9837], ["In", 0.2257, 0.0223, 0.0031], ["In", 0.02, 0.7256, 0.9898], ["In", 0.26, 0.5009, 0.0047], ["In", 0.5185, 0.236, 0.0076], ["In", 0.753, 0.0261, 0.0071], ["In", 0.5088, 0.7512, 0.0058], ["In", 0.7335, 0.5292, 0.0032], ["Ti", 0.3652, 0.3952, 0.5556], ["Ti", 0.3634, 0.7465, 0.8106], ["Ti", 0.1223, 0.9128, 0.5731], ["O", 0.2874, 0.4702, 0.7805], ["O", 0.1046, 0.1128, 0.9708], ["O", 0.3427, 0.6124, 0.8455], ["Ti", 0.659, 0.829, 0.589], ["O", 0.6519, 0.9506, 0.6651], ["O", 0.7188, 0.1363, 0.6814], ["O", 0.3912, 0.4971, 0.5999], ["O", 0.6104, 0.634, 0.9786], ["O", 0.4981, 0.4851, 0.6856], ["O", 0.923, 0.8656, 0.479], ["Ti", 0.7136, 0.032, 0.5476], ["Ti", 0.2974, 0.4445, 0.8344], ["O", 0.0535, 0.0058, 0.7026], ["Ti", 0.6007, 0.0671, 0.7062], ["Ti", 0.256, 0.5853, 0.7467], ["O", 0.8235, 0.2127, 0.7678], ["Ti", 0.7708, 0.0543, 0.6394], ["Ti", 0.9113, 0.1573, 0.8068], ["O", 0.2039, 0.1992, 0.7136], ["O", 0.9087, 0.7296, 0.9374], ["Ti", 0.7392, 0.9775, 0.8529], ["O", 0.0421, 0.0344, 0.5773], ["O", 0.0891, 0.8944, 0.631], ["Ti", 0.8313, 0.3296, 0.7329], ["O", 0.7674, 0.5147, 0.5738], ["O", 0.8497, 0.0266, 0.8223], ["O", 0.3589, 0.6586, 0.6407], ["Ti", 0.1409, 0.8113, 0.882], ["O", 0.6952, 0.3248, 0.5404], ["O", 0.1122, 0.3566, 0.6279], ["Ti", 0.13, 0.0922, 0.741], ["Ti", 0.3808, 0.9215, 0.9254], ["O", 0.7207, 0.1089, 0.8926], ["O", 0.7037, 0.6903, 0.891], ["O", 0.1276, 0.8681, 0.5168], ["O", 0.4653, 0.2846, 0.5671], ["Ti", 0.394, 0.0361, 0.6365], ["O", 0.0396, 0.1508, 0.7787], ["O", 0.0776, 0.1226, 0.4954], ["O", 0.6899, 0.8457, 0.8241], ["O", 0.0053, 0.4444, 0.5415], ["Ti", 0.9697, 0.2748, 0.6364], ["O", 0.0732, 0.8668, 0.9299], ["Ti", 0.0336, 0.7388, 0.6294], ["O", 0.9024, 0.2442, 0.8521], ["O", 0.2601, 0.5373, 0.6944], ["Ti", 0.2676, 0.968, 0.8237], ["O", 0.3153, 0.5211, 0.9333], ["O", 0.5408, 0.4533, 0.9242], ["O", 0.1192, 0.372, 0.9402], ["O", 0.8622, 0.9207, 0.9787], ["O", 0.5457, 0.7465, 0.6932], ["Ti", 0.2158, 0.243, 0.6598], ["O", 0.1549, 0.6678, 0.6145], ["Ti", 0.6502, 0.6792, 0.8344], ["Ti", 0.5642, 0.9003, 0.7968], ["Ti", 0.0547, 0.755, 0.7933], ["O", 0.8934, 0.1345, 0.6228], ["Ti", 0.9065, 0.8921, 0.9285], ["O", 0.7607, 0.531, 0.9385], ["O", 0.7229, 0.5423, 0.6595], ["O", 0.4846, 0.1, 0.6738], ["O", 0.3234, 0.3471, 0.6571], ["O", 0.2627, 0.0013, 0.9399], ["O", 0.4084, 0.8525, 0.972], ["O", 0.8839, 0.2613, 0.5167], ["O", 0.8287, 0.4774, 0.4994], ["Ti", 0.5905, 0.3881, 0.8621], ["O", 0.9332, 0.6767, 0.7815], ["Ti", 0.3752, 0.2144, 0.8521], ["O", 0.3846, 0.3803, 0.9903], ["Ti", 0.4116, 0.3799, 0.9361], ["O", 0.6215, 0.3444, 0.6273], ["Ti", 0.2818, 0.6216, 0.5889], ["Ti", 0.3687, 0.4871, 0.6598], ["O", 0.5291, 0.2086, 0.8682], ["O", 0.4272, 0.2079, 0.7989], ["O", 0.9231, 0.3078, 0.6878], ["O", 0.0411, 0.2441, 0.5698], ["O", 0.0868, 0.6628, 0.4951], ["O", 0.0044, 0.7965, 0.5725], ["Ti", 0.0131, 0.0289, 0.6428], ["O", 0.7612, 0.9417, 0.5947], ["O", 0.0776, 0.1634, 0.6498], ["O", 0.4206, 0.4541, 0.512], ["O", 0.3726, 0.9008, 0.661], ["O", 0.7092, 0.6282, 0.7875], ["Ti", 0.1747, 0.3056, 0.8916], ["O", 0.2369, 0.3062, 0.5383], ["O", 0.8883, 0.2621, 0.9455], ["O", 0.6274, 0.9042, 0.5385], ["Ti", 0.8485, 0.6132, 0.9057], ["O", 0.2254, 0.023, 0.7756], ["O", 0.1792, 0.6691, 0.9033], ["O", 0.6034, 0.0318, 0.8226], ["O", 0.4261, 0.3928, 0.8578], ["O", 0.5066, 0.0051, 0.9144], ["O", 0.0073, 0.7633, 0.6857], ["Ti", 0.9973, 0.7717, 0.5161], ["Ti", 0.101, 0.0459, 0.9152], ["O", 0.4058, 0.9016, 0.8059], ["O", 0.1372, 0.6519, 0.7647], ["O", 0.5061, 0.8001, 0.6009], ["O", 0.6262, 0.3291, 0.8126], ["O", 0.4004, 0.8983, 0.5067], ["O", 0.6402, 0.6198, 0.49], ["O", 0.8463, 0.5682, 0.8503], ["Ti", 0.3367, 0.6492, 0.9005], ["O", 0.284, 0.1338, 0.6327], ["Ti", 0.4038, 0.8852, 0.5624], ["O", 0.1551, 0.964, 0.8654], ["Ti", 0.1185, 0.5272, 0.9229], ["Ti", 0.6079, 0.2675, 0.5809], ["O", 0.3227, 0.8133, 0.8899], ["O", 0.0279, 0.7699, 0.8508], ["O", 0.2193, 0.8086, 0.8184], ["O", 0.2707, 0.9265, 0.5811], ["Ti", 0.8454, 0.5677, 0.7947], ["O", 0.3189, 0.7219, 0.5495], ["Ti", 0.6045, 0.5949, 0.921], ["O", 0.9802, 0.5358, 0.9126], ["O", 0.919, 0.6422, 0.6226], ["O", 0.2199, 0.4976, 0.5637], ["Ti", 0.8175, 0.2361, 0.8987], ["Ti", 0.119, 0.3786, 0.5698], ["O", 0.711, 0.7036, 0.5685], ["O", 0.9566, 0.0326, 0.9106], ["O", 0.7186, 0.7596, 0.6417], ["O", 0.6348, 0.1082, 0.5038], ["O", 0.597, 0.1521, 0.7513], ["O", 0.8746, 0.4426, 0.7643], ["O", 0.3117, 0.2745, 0.91], ["O", 0.5207, 0.7417, 0.8165], ["Ti", 0.8495, 0.3868, 0.5504], ["O", 0.7092, 0.3351, 0.8922], ["O", 0.1232, 0.5898, 0.9773], ["Ti", 0.6328, 0.4319, 0.6726], ["O", 0.0161, 0.8742, 0.7643], ["O", 0.6033, 0.5399, 0.8563], ["O", 0.2473, 0.2962, 0.8355], ["O", 0.8843, 0.9634, 0.6644], ["O", 0.8507, 0.0534, 0.5293], ["O", 0.1757, 0.4599, 0.8707], ["O", 0.498, 0.246, 0.9441], ["O", 0.8751, 0.3528, 0.6039], ["O", 0.6774, 0.1302, 0.5916], ["O", 0.8047, 0.8281, 0.7223], ["O", 0.4799, 0.6755, 0.9152], ["Ti", 0.7523, 0.5945, 0.5242], ["Ti", 0.5704, 0.189, 0.8046], ["Ti", 0.776, 0.6259, 0.6182], ["O", 0.7875, 0.8956, 0.8947], ["Ti", 0.4447, 0.7729, 0.6543], ["Ti", 0.6767, 0.8259, 0.6938], ["O", 0.8628, 0.691, 0.5122], ["O", 0.5968, 0.9256, 0.7423], ["O", 0.3365, 0.072, 0.8565], ["O", 0.1078, 0.1766, 0.8879], ["Ti", 0.9474, 0.8738, 0.7128], ["O", 0.6368, 0.1191, 0.9754], ["Ti", 0.9772, 0.1439, 0.5375], ["O", 0.4616, 0.0097, 0.5864], ["O", 0.6958, 0.3632, 0.7152], ["O", 0.3576, 0.6936, 0.76], ["Ti", 0.5808, 0.1298, 0.9197]]}, "structure_after_r2scan": {"lattice_angstrom": [[12.219, 0.0, 0.0], [0.0, 12.219, 0.0], [0.0, 0.0, 32.239]], "sites_fractional": [["In", 0.0097, 0.9965, 0.4548], ["In", 0.2121, 0.2285, 0.481], ["In", 0.9956, 0.5122, 0.4802], ["In", 0.2482, 0.7622, 0.4892], ["In", 0.5132, 0.9953, 0.4798], ["In", 0.7343, 0.2339, 0.4822], ["In", 0.5103, 0.5142, 0.4669], ["In", 0.7857, 0.7689, 0.4567], ["As", 0.1182, 0.3772, 0.4325], ["As", 0.3737, 0.1276, 0.4362], ["As", 0.1524, 0.8689, 0.4218], ["As", 0.3646, 0.6375, 0.4314], ["As", 0.6292, 0.3671, 0.4288], ["As", 0.8643, 0.1304, 0.4248], ["As", 0.6243, 0.8786, 0.4255], ["As", 0.89, 0.6168, 0.4176], ["In", 0.9985, 0.2532, 0.3803], ["In", 0.2624, 0.0101, 0.379], ["In", 0.0104, 0.7564, 0.377], ["In", 0.2487, 0.5007, 0.3823], ["In", 0.4967, 0.2489, 0.3817], ["In", 0.7498, 0.0023, 0.3773], ["In", 0.4954, 0.7478, 0.38], ["In", 0.7478, 0.4952, 0.3787], ["As", 0.125, 0.125, 0.3316], ["As", 0.375, 0.375, 0.3316], ["As", 0.125, 0.625, 0.3316], ["As", 0.375, 0.875, 0.3316], ["As", 0.625, 0.125, 0.3316], ["As", 0.875, 0.375, 0.3316], ["As", 0.625, 0.625, 0.3316], ["As", 0.875, 0.875, 0.3316], ["In", 0.0, 0.0, 0.2843], ["In", 0.25, 0.25, 0.2843], ["In", 0.0, 0.5, 0.2843], ["In", 0.25, 0.75, 0.2843], ["In", 0.5, 0.0, 0.2843], ["In", 0.75, 0.25, 0.2843], ["In", 0.5, 0.5, 0.2843], ["In", 0.75, 0.75, 0.2843], ["As", 0.125, 0.375, 0.2369], ["As", 0.375, 0.125, 0.2369], ["As", 0.125, 0.875, 0.2369], ["As", 0.375, 0.625, 0.2369], ["As", 0.625, 0.375, 0.2369], ["As", 0.875, 0.125, 0.2369], ["As", 0.625, 0.875, 0.2369], ["As", 0.875, 0.625, 0.2369], ["In", 0.0, 0.25, 0.1895], ["In", 0.25, 0.0, 0.1895], ["In", 0.0, 0.75, 0.1895], ["In", 0.25, 0.5, 0.1895], ["In", 0.5, 0.25, 0.1895], ["In", 0.75, 0.0, 0.1895], ["In", 0.5, 0.75, 0.1895], ["In", 0.75, 0.5, 0.1895], ["As", 0.125, 0.125, 0.1421], ["As", 0.375, 0.375, 0.1421], ["As", 0.125, 0.625, 0.1421], ["As", 0.375, 0.875, 0.1421], ["As", 0.625, 0.125, 0.1421], ["As", 0.875, 0.375, 0.1421], ["As", 0.625, 0.625, 0.1421], ["As", 0.875, 0.875, 0.1421], ["In", 0.9962, 0.0007, 0.0925], ["In", 0.2473, 0.2519, 0.0941], ["In", 0.9999, 0.4976, 0.093], ["In", 0.2456, 0.7545, 0.0943], ["In", 0.5005, 0.9957, 0.0953], ["In", 0.7568, 0.2477, 0.0954], ["In", 0.5005, 0.498, 0.0945], ["In", 0.7532, 0.7498, 0.0943], ["As", 0.1187, 0.3674, 0.0444], ["As", 0.372, 0.1199, 0.0486], ["As", 0.117, 0.867, 0.043], ["As", 0.3704, 0.6244, 0.0496], ["As", 0.6339, 0.3758, 0.048], ["As", 0.8896, 0.1431, 0.0461], ["As", 0.6276, 0.876, 0.048], ["As", 0.8859, 0.6336, 0.0452], ["In", 0.0157, 0.2518, 0.9844], ["In", 0.2255, 0.0187, 0.0028], ["In", 0.0224, 0.7278, 0.9877], ["In", 0.2525, 0.4953, 0.0028], ["In", 0.516, 0.2345, 0.0079], ["In", 0.7481, 0.0211, 0.0084], ["In", 0.5006, 0.7444, 0.005], ["In", 0.7376, 0.5258, 0.0045], ["Ti", 0.3609, 0.3899, 0.5572], ["Ti", 0.3652, 0.7347, 0.813], ["Ti", 0.1143, 0.9098, 0.5751], ["O", 0.2925, 0.4592, 0.7818], ["O", 0.1041, 0.1096, 0.9699], ["O", 0.3422, 0.6031, 0.8485], ["Ti", 0.6527, 0.8238, 0.5903], ["O", 0.6471, 0.944, 0.6675], ["O", 0.7138, 0.1294, 0.6843], ["O", 0.3918, 0.4959, 0.5999], ["O", 0.61, 0.6273, 0.9821], ["O", 0.4931, 0.4779, 0.6865], ["O", 0.9227, 0.8632, 0.4794], ["Ti", 0.7096, 0.028, 0.5498], ["Ti", 0.2945, 0.4371, 0.8362], ["O", 0.0468, 0.0031, 0.7048], ["Ti", 0.5966, 0.059, 0.7089], ["Ti", 0.2577, 0.5737, 0.7485], ["O", 0.8188, 0.2063, 0.7694], ["Ti", 0.7657, 0.0495, 0.6416], ["Ti", 0.9081, 0.1524, 0.8082], ["O", 0.2021, 0.1963, 0.7152], ["O", 0.8977, 0.7249, 0.9391], ["Ti", 0.7372, 0.9702, 0.8531], ["O", 0.0353, 0.0323, 0.5799], ["O", 0.0828, 0.8915, 0.633], ["Ti", 0.824, 0.3245, 0.7351], ["O", 0.7613, 0.5106, 0.5751], ["O", 0.8484, 0.0205, 0.8226], ["O", 0.3532, 0.6522, 0.6425], ["Ti", 0.1367, 0.8007, 0.882], ["O", 0.6932, 0.3195, 0.5423], ["O", 0.1061, 0.3533, 0.6305], ["Ti", 0.1264, 0.089, 0.7421], ["Ti", 0.3759, 0.9135, 0.9272], ["O", 0.7159, 0.1022, 0.8928], ["O", 0.6878, 0.6907, 0.8958], ["O", 0.1217, 0.8672, 0.5187], ["O", 0.4624, 0.2798, 0.5686], ["Ti", 0.3901, 0.0317, 0.6396], ["O", 0.0375, 0.1481, 0.7802], ["O", 0.0752, 0.1205, 0.4975], ["O", 0.6913, 0.8377, 0.825], ["O", 0.0033, 0.4403, 0.543], ["Ti", 0.964, 0.2734, 0.6386], ["O", 0.0677, 0.852, 0.9314], ["Ti", 0.0286, 0.7352, 0.6305], ["O", 0.8966, 0.2406, 0.853], ["O", 0.2584, 0.527, 0.6959], ["Ti", 0.2627, 0.9561, 0.8232], ["O", 0.3047, 0.5105, 0.935], ["O", 0.534, 0.4477, 0.9262], ["O", 0.1027, 0.3661, 0.9385], ["O", 0.8612, 0.9183, 0.98], ["O", 0.5396, 0.7407, 0.6943], ["Ti", 0.2113, 0.238, 0.661], ["O", 0.1508, 0.6667, 0.6155], ["Ti", 0.6565, 0.6698, 0.8365], ["Ti", 0.5621, 0.8904, 0.7991], ["Ti", 0.0526, 0.7436, 0.7934], ["O", 0.8872, 0.1323, 0.626], ["Ti", 0.9028, 0.8889, 0.9297], ["O", 0.7555, 0.5275, 0.939], ["O", 0.7193, 0.5357, 0.6614], ["O", 0.48, 0.096, 0.6772], ["O", 0.3191, 0.341, 0.654], ["O", 0.2576, 0.9962, 0.9392], ["O", 0.3976, 0.8551, 0.9761], ["O", 0.8813, 0.2589, 0.5181], ["O", 0.8277, 0.4757, 0.5015], ["Ti", 0.5845, 0.3842, 0.8646], ["O", 0.9303, 0.6695, 0.7778], ["Ti", 0.3681, 0.2046, 0.8535], ["O", 0.3798, 0.3721, 0.9911], ["Ti", 0.4059, 0.3698, 0.9371], ["O", 0.6192, 0.3377, 0.6291], ["Ti", 0.2783, 0.6177, 0.59], ["Ti", 0.3655, 0.4811, 0.6597], ["O", 0.5215, 0.1968, 0.8692], ["O", 0.4222, 0.2048, 0.8004], ["O", 0.9167, 0.305, 0.6905], ["O", 0.0357, 0.2396, 0.5726], ["O", 0.0831, 0.6604, 0.4973], ["O", 0.9985, 0.7943, 0.5742], ["Ti", 0.0072, 0.0268, 0.6444], ["O", 0.7542, 0.9364, 0.5969], ["O", 0.0719, 0.1613, 0.6525], ["O", 0.4117, 0.4458, 0.5123], ["O", 0.3677, 0.8961, 0.6631], ["O", 0.6974, 0.6264, 0.7837], ["Ti", 0.1672, 0.2988, 0.8914], ["O", 0.2319, 0.3012, 0.5407], ["O", 0.8802, 0.2514, 0.9461], ["O", 0.6206, 0.9011, 0.5402], ["Ti", 0.8367, 0.6176, 0.9066], ["O", 0.2205, 0.0128, 0.7752], ["O", 0.174, 0.6598, 0.9036], ["O", 0.5994, 0.0213, 0.8251], ["O", 0.4205, 0.3853, 0.8616], ["O", 0.5026, 0.9954, 0.9159], ["O", 0.0032, 0.7582, 0.687], ["Ti", 0.9936, 0.7683, 0.5172], ["Ti", 0.1009, 0.0416, 0.9149], ["O", 0.4023, 0.8911, 0.8074], ["O", 0.1383, 0.6375, 0.7676], ["O", 0.5004, 0.7953, 0.6029], ["O", 0.6186, 0.3228, 0.815], ["O", 0.3925, 0.8957, 0.5089], ["O", 0.6332, 0.6112, 0.4923], ["O", 0.8174, 0.5971, 0.8475], ["Ti", 0.3302, 0.6403, 0.9035], ["O", 0.2767, 0.1251, 0.6347], ["Ti", 0.3967, 0.881, 0.5647], ["O", 0.1516, 0.9527, 0.8663], ["Ti", 0.1033, 0.5194, 0.9212], ["Ti", 0.6048, 0.2623, 0.5822], ["O", 0.3176, 0.8031, 0.8927], ["O", 0.0238, 0.7583, 0.8504], ["O", 0.2183, 0.7972, 0.8203], ["O", 0.2636, 0.9175, 0.5834], ["Ti", 0.8326, 0.5705, 0.792], ["O", 0.3155, 0.7172, 0.5507], ["Ti", 0.5966, 0.5901, 0.925], ["O", 0.9675, 0.5362, 0.9057], ["O", 0.9138, 0.638, 0.6238], ["O", 0.2158, 0.4923, 0.5668], ["Ti", 0.8104, 0.2295, 0.8992], ["Ti", 0.1145, 0.3737, 0.5721], ["O", 0.7053, 0.6989, 0.5702], ["O", 0.9563, 0.0247, 0.9111], ["O", 0.7127, 0.7538, 0.6433], ["O", 0.6309, 0.1049, 0.5066], ["O", 0.5948, 0.14, 0.7548], ["O", 0.8636, 0.4372, 0.7676], ["O", 0.3016, 0.266, 0.9115], ["O", 0.5205, 0.7345, 0.8212], ["Ti", 0.8455, 0.3847, 0.5517], ["O", 0.7015, 0.3285, 0.8944], ["O", 0.1094, 0.5815, 0.9752], ["Ti", 0.6286, 0.4252, 0.6743], ["O", 0.0185, 0.8652, 0.7652], ["O", 0.5999, 0.5345, 0.8584], ["O", 0.2426, 0.2897, 0.8365], ["O", 0.8801, 0.9584, 0.6657], ["O", 0.8464, 0.0505, 0.5318], ["O", 0.1695, 0.4538, 0.8705], ["O", 0.4916, 0.2381, 0.9441], ["O", 0.8739, 0.3535, 0.6058], ["O", 0.6728, 0.125, 0.5941], ["O", 0.8013, 0.8243, 0.7237], ["O", 0.4676, 0.6693, 0.9248], ["Ti", 0.7473, 0.5918, 0.5255], ["Ti", 0.5645, 0.1832, 0.8073], ["Ti", 0.7707, 0.62, 0.6197], ["O", 0.7836, 0.8905, 0.8959], ["Ti", 0.4385, 0.7675, 0.656], ["Ti", 0.6726, 0.8184, 0.6955], ["O", 0.8554, 0.6922, 0.5131], ["O", 0.5935, 0.9164, 0.7446], ["O", 0.329, 0.0632, 0.8558], ["O", 0.1032, 0.1682, 0.8857], ["Ti", 0.9446, 0.8683, 0.7146], ["O", 0.6331, 0.1151, 0.9757], ["Ti", 0.9734, 0.1417, 0.5389], ["O", 0.4549, 0.0055, 0.5893], ["O", 0.6876, 0.3557, 0.7176], ["O", 0.3589, 0.6816, 0.7624], ["Ti", 0.5766, 0.1208, 0.9206]]}, "definitions": "The barrier for holes is the channel's valence edge less the insulator's, and that for electrons is the insulator's conduction edge less the channel's. By our own rule, the glass's valence edge passes over one filled level for every 20 anions, which in oxides usually puts it 0.2 to 0.7 eV under the highest, and with nitrogen can put it further. Its conduction edge passes over up to as many empty levels that are spread over fewer than ten atoms.", "run_times": ["r²SCAN and HSE06 on the channel's crystal in our DFT code (8 atoms): 52 s on 16 vCPUs (AMD EPYC).", "melt, quench and vibrations of the glass with PET-MAD, 6 runs (105 atoms): 1,273 to 3,228 s each on 4 vCPUs (AMD EPYC, Intel Xeon).", "r²SCAN relaxation of the glass in our DFT code, 6 runs (105 atoms): 143 to 1,404 s each on 16 vCPUs (AMD EPYC, Intel Xeon).", "levels of the glass in our DFT code, once with HSE06 and twice with dielectric-dependent PBE0, 6 runs (105 atoms): 282 to 732 s each on 16 vCPUs (AMD EPYC).", "melt and quench of the insulator on the channel with PET-MAD, 10 runs (256 atoms): 581 to 4,197 s each on 16 vCPUs (AMD EPYC, Intel Xeon).", "r²SCAN relaxation of the stack in our DFT code, 10 runs (256 atoms): 304 to 1,620 s each on 16 vCPUs (AMD EPYC, Intel Xeon)."]}